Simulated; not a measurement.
{"formula": "MgCdSnF6", "space_group": "P312", "property": "Bader charges", "method": {"name": "r²SCAN, with Bader's analysis of the density", "program": "our DFT code", "known_error": "In our tests on over 100 crystals, our DFT code's and VASP's mean charges of an element differed by 0.01 e in the median, and by about 0.3 e at most, in perchlorates, where our DFT code's match a calculation with all the electrons."}, "notes": ["A Bader charge is not an oxidation state: in a salt it's usually smaller, and in an alloy it also counts how the atoms share the space.", "Our own script averages the atoms' charges, and gives any maximum of the density on a bond between two like atoms of a non-metal or metalloid to those atoms.", "The values leave out spin–orbit coupling.", "The remaining notes are on the crystal's structure and ground state.", "The gap of a halide in r²SCAN is typically 25 to 35% too narrow, by our tests."], "values": {"mean_charges_e": {"Mg": 1.79, "Cd": 1.49, "Sn": 1.71, "F": -0.83}, "mean_basin_volumes_Å3": {"Mg": 4.5, "Cd": 14.7, "Sn": 20.3, "F": 15.6}}, "structure": {"cell": {"a": 5.576, "c": 4.958}, "sites": [["Mg", "1a", 0, 0, 0], ["Cd", "1c", "1/3", "2/3", 0], ["Sn", "1f", "2/3", "1/3", 0.5], ["F", "6l", 0.0061, 0.3023, 0.7779]], "relaxed_in": "r²SCAN", "starting_structure": "a calculated one from the Alexandria database"}, "ground_state": {"method": "r²SCAN", "program": "our DFT code", "energy_above_hull_meV_per_atom": 91, "magnetic_order": "none"}, "run_times": {"this_property": ["Our DFT code, r²SCAN single point with Bader charges (9 atoms, 324 k-points): 20 s on 4 vCPUs (Intel Xeon)."]}}